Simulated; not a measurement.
{"formula": "Ag5ZnIn", "space_group": "P4/mmm", "property": "optical response and colour of a metal", "method": {"name": "r²SCAN", "program": "dft", "known_error": "In our tests on 21 metals, its reflectance near 633 nm missed the measured one by 4 percentage points in the median, but by 19 to 28 in copper, TiN and AuAl₂, and in an earlier test by 38 in VN."}, "notes": ["The spectrum is that of independent particles, without local fields or spin–orbit coupling. The free electrons' damping isn't calculated, but taken as 0.1 eV. The transitions between bands are smeared by 0.1 eV, and their lifetimes, which would smooth peaks and dips, are left out.", "A reflectance is a flat surface's at normal incidence, and the colour is that of its mirror reflection in daylight. They and ε are means over polarisations. The film is free-standing and has that mean ε, and the sunlight is AM1.5G. The sphere is far smaller than the wavelength, and a value for a range is a mean over photon energy. The dip is the lowest clear local minimum from 390 to 750 nm, and its place is only rough.", "r²SCAN puts the filled d bands of Ag too high, so any transitions from them begin too low, in a true metal by some tenths of an eV.", "The lowest plasmon is taken as the first energy at which ε₁ rises through zero with an ε₂ under 2, or under 5 if that zero is sharp. The strongest peak of energy loss can lie far higher."], "values": {"unscreened_plasma_energy_of_free_electrons_eV": 8.39, "least_unscreened_plasma_energy_over_polarisations_eV": 7.74, "polarisation_of_plasmon_and_onset": "across c", "lowest_plasmon_eV": 7.2, "interband_onset_eV": null, "reflectance_percent": {"450 nm": 65, "550 nm": 87, "633 nm": 88, "650 nm": 89}, "permittivity_at_633_nm": {"ε1": -17, "ε2": 4.3}, "dip_in_reflectance": {"wavelength_nm": 410, "reflectance_percent": 57}, "interband_ε2": {"0.5 eV": 74, "0.75 eV": 26, "1 eV": 13, "1.25 eV": 5.9, "1.5 eV": 3.6, "2 eV": 3.6, "3 eV": 5.5, "5 eV": 3.6}, "plasmonic_quality_−ε1/ε2_at_633_nm": 4.0, "colour_CIELAB": {"L*": 95, "a*": -6, "b*": 14, "C*": 15}, "sunlight_absorbed_by_an_opaque_piece_percent": 12, "daylight_through_a_10_nm_film_percent": 46, "width_of_hyperbolic_range_eV": 0.0, "absorption_of_a_small_sphere_in_water_um2_per_um3": {"400 to 700 nm": 27, "700 to 1350 nm": 0.86}, "mean_interband_ε2_from_800_to_2500_nm": 19}, "structure": {"cell": {"a": 4.274, "c": 7.059}, "sites": [["Ag", "1a", 0, 0, 0], ["Ag", "4i", 0, 0.5, 0.286], ["Zn", "1b", 0, 0, 0.5], ["In", "1c", 0.5, 0.5, 0]], "relaxed_in": "r²SCAN", "starting_structure": "a calculated one from the Alexandria database"}, "ground_state": {"method": "r²SCAN", "program": "dft", "energy_above_hull_meV_per_atom": 87, "magnetic_order": "none"}, "notes_on_the_results": {"notes": ["The free electrons' plasma energy is 8.39 eV (8.7 across c and 7.7 along c). The plasmon is given for light polarised across c, where the crystal conducts best. With the transitions between bands, the lowest plasmon lies at 7.20 eV, where that polarisation's ε₁ rises through zero and ε₂, with the free electrons' part, is 2.0. By axis, the lowest plasmons are: 7.20 eV across c and 7.90 eV along c.", "Up to 8 eV, the mean ε₂ of the transitions between bands has local peaks of 3.9 at 2.1 eV and 5.7 at 3.0 eV. For light polarised across c, the ε₂ of the transitions between bands is already over 1 at 0.3 eV, the lowest energy that is looked at, so no onset is given. But it falls under 1 higher up. Counting only energies below 5 eV, it stays there longest from 2.16 eV, and that stretch ends at 2.53 eV. A clear window, in which it stays under 1 just above the plasmon, is looked for only where the plasmon lies under 5 eV.", "At 633 nm, by axis, ε is −20 + 2.2i across c and −12 + 8.6i along c. Depending on the polarisation, it reflects 95% across c and 74% along c, a contrast of 22 points by the unrounded values.", "The absorption of a small sphere of it in water has no strong, clear peak between 0.5 and 5 eV, but rises to 111 μm² per μm³ by 5 eV. The sphere's plasmon needs ε₁ near −3.5 and a small ε₂.", "From 7.21 eV to 7.90 eV, ε₁ is negative for one polarisation and positive for another. But to count as hyperbolic it has to be larger in size than ε₂ in both, and no such range is 0.05 eV wide. Within that stretch it comes nearest at 7.48 eV, where ε is 0.19 + 2.0i across c and −0.18 + 1.9i along c."]}, "run_times": {"this_property": ["r²SCAN single point with independent-particle optics (7 atoms, 486 k-points, 102 bands, k·p interpolation between the k-points): 44 s on 4 vCPUs (AMD EPYC)."]}}